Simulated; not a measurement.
{"formula": "Cs2MoS4", "space_group": "Pnma", "property": "effective masses", "method": {"name": "r²SCAN+rVV10 without spin–orbit coupling or phonons, as the bare bands' conductivity masses, averaged over each edge's carriers at 300 K", "program": "The DFT code and BoltzTraP2 26.3.1", "known_error": "In our tests against HSE06 with spin–orbit coupling, r²SCAN's mean masses were 8% off for the electrons of 12 semiconductors and 13% off for the holes of nine, which were mostly too light."}, "notes": ["A carrier's mass is the harmonic mean over directions.", "The distance to the next band is the least at one k-point, among the states within 0.1 eV of the edge.", "The remaining notes are on the crystal's structure and ground state.", "The gap in r²SCAN+rVV10 is typically 20 to 30% too narrow, by our tests."], "structure": {"cell": {"a": 10.013, "b": 7.2, "c": 12.705}, "sites": [["Cs", "4c", 0.0377, 0.25, 0.168], ["Cs", "4c", 0.3405, 0.25, 0.8962], ["Mo", "4c", 0.2507, 0.25, 0.5786], ["S", "4c", 0.209, 0.25, 0.4097], ["S", "4c", 0.467, 0.25, 0.6073], ["S", "8d", 0.1611, 0.0034, 0.6492]], "relaxed_in": "r²SCAN+rVV10", "starting_structure": "a measured one from the Crystallography Open Database"}, "values": {"electron_mass_mₑ": 1.6, "electron_masses_by_direction_mₑ": {"along b": 1.2, "along a": 1.7, "along c": 2.2}, "electron_density_of_states_mass_mₑ": 1.5, "effective_density_of_conduction_states_at_300_K_per_cm3": 4.5e+19, "conduction_bottom_at": "Γ", "distance_to_the_next_conduction_band_eV": 0.05, "hole_mass_mₑ": 2.6, "hole_masses_by_direction_mₑ": {"along b": 1.6, "along c": 2.5, "along a": 7.7}, "hole_density_of_states_mass_mₑ": 3.9, "effective_density_of_valence_states_at_300_K_per_cm3": 2e+20, "valence_top_at": "Γ", "distance_to_the_next_valence_band_eV": 0.0}, "ground_state": {"method": "r²SCAN+rVV10", "program": "dft", "energy_above_hull_meV_per_atom": 0, "magnetic_order": "none"}, "run_times": {"this_property": ["r²SCAN+rVV10 single point with band energies, 6 runs (28 atoms, 12 k-points): from 10 s (bands at 4 k-points) to 91 s (bands at 320 k-points) on 16 vCPUs (AMD EPYC), summing to 5.0 min.", "r²SCAN+rVV10 single point with band energies (28 atoms, 12 k-points, bands at 1 k-point): 22 s on 4 vCPUs (AMD EPYC).", "BoltzTraP2, band interpolation and Boltzmann transport (28 atoms, 20 bands, 280 irreducible k-points): 13 s on 4 vCPUs (AMD EPYC).", "Together these used 82 vCPU-minutes."]}}